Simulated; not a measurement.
{"formula": "HfTiO4", "space_group": "P-1", "property": "point defect", "of": {"defect": "interstitial O"}, "method": {"name": "r²SCAN supercell at one k-point, searched from several starting structures in PBEsol, relaxed in VASP, given its energies by single points in our DFT code, corrected for its size, and set against HSE06's band edges, with VASP's changes of energy in a larger supercell of 192 atoms", "program": "VASP 6.6.1 for the supercells' structures, with our DFT code for their energies, our DFT code for the band edges and the permittivity, and pydefect 0.10.1 for the correction", "known_error": "This sort of defect wasn't checked systematically, but donors' levels deeper than 0.1 eV were 0.4 eV from measured ones on average, and anion vacancies' 0.6 eV; formation energies were 0.5 eV off for Schottky and Frenkel pairs, nearly all in halides, and a like calculation of neutral oxygen vacancies was 0.8 eV off; those tests had no larger supercell. All those tests but the oxygen vacancies' had VASP's energies for the supercells, and not our DFT code's. The cells weren't relaxed again in our DFT code, which would usually change the energies only slightly. A capture's relaxation and emission peak are more sensitive to that."}, "notes": ["Charges from +2 to −2 were calculated, in a supercell of 96 atoms whose images lie 10.7 Å apart. There, at one mean-value k-point, away from Γ, VASP relaxed 44 defect structures with PBEsol, and then, with r²SCAN, the best at each charge that the defect held. A relaxation stops, often at its first step in the second functional, once it is predicted to gain under 4 meV more in the first or 8 meV in the second, and that gain is counted. One that runs out of steps may have up to 50 meV left. The size correction (after Kumagai and Oba) uses a static permittivity of 18 to 30 by axis.", "The remaining notes are on the crystal's structure and ground state.", "In a wide-gap oxide of Ti, V, Nb, Ta, Mo or W, the gap in r²SCAN is typically 0 to 15% below the measured edge of absorption, by our tests."], "caution": "Some of these results are doubtful; see the notes after them.", "values": {"host_band_gap_eV": 4.92, "stable_charges": [2, 1, 0, -2], "transition_levels": [{"charges": "+2/+1", "above_valence_band_eV": 0.67, "below_conduction_band_eV": 4.25}, {"charges": "+1/0", "above_valence_band_eV": 1.26, "below_conduction_band_eV": 3.65}, {"charges": "0/-2", "above_valence_band_eV": 2.2, "below_conduction_band_eV": 2.71}], "formation_energy_with_fermi_level_at_valence_band_top_eV": {"+2": 0.91, "+1": 1.57, "0": 2.84, "-1": 5.49, "-2": 7.24}, "formation_energy_with_fermi_level_in_mid_gap_eV": 2.33, "growth_for_these_energies": {"favours_the_defect": "most", "chemical_potentials_from_elements_at_0_K_eV": {"O": -1.1}, "in_equilibrium_with": ["the phases into which the crystal would decompose, in its place", "O₂ gas at 1000 K and 1 bar"]}, "opposite_growth": {"chemical_potentials_from_elements_at_0_K_eV": {"O": -4.0}, "in_equilibrium_with": ["the phases into which the crystal would decompose, in its place", "solid TiO₂ from the Materials Project", "solid Ti₅O₉"], "adds_to_formation_energy_eV": 2.9}, "unpaired_electrons": {"+2": 0, "+1": 1, "0": 0, "-2": 0}, "capture_of_a_carrier": {"charge_before": -1, "captures": "hole", "zero_phonon_line_eV": 2.65, "relaxation_energy_eV": null, "mean_phonon_energy_meV": null, "huang_rhys_factor": null, "classical_barrier_to_nonradiative_capture_eV": null, "emission_peak_if_radiative_eV": null, "emission_width_at_300_K_eV": null}}, "structure": {"cell": {"a": 4.88, "b": 5.021, "c": 5.354, "alpha": 94.65, "beta": 92.22, "gamma": 94.22}, "sites": [["Hf", "2i", 0.0248, 0.2801, 0.2184], ["Ti", "2i", 0.473, 0.2427, 0.6911], ["O", "2i", 0.218, 0.0831, 0.8826], ["O", "2i", 0.2474, 0.5915, 0.0779], ["O", "2i", 0.2557, 0.524, 0.5628], ["O", "2i", 0.291, 0.0434, 0.3849]], "relaxed_in": "r²SCAN", "starting_structure": "an ordered model of a disordered alloy, made by putting other elements into a structure from the Materials Project or the Crystallography Open Database and relaxing it with the learned potential PET-OMat"}, "ground_state": {"method": "r²SCAN", "program": "our DFT code", "energy_above_hull_meV_per_atom": 16, "magnetic_order": "none"}, "notes_on_the_results": {"notes": ["Aligned by the mean electrostatic potential, HSE06's valence-band top lies 0.67 eV below r²SCAN's, and its conduction-band bottom 0.63 eV above r²SCAN's, whose gap is 3.61 eV with the supercell's settings. These values leave out spin–orbit coupling, which hardly changes the ground state's gap. Unless it is said below, a deep level stays put while those edges move, so its depth changes by that edge's shift.", "The formation energies and levels are from single points in our DFT code with r²SCAN, at the same k-point, on the structures that VASP relaxed: the perfect cell's and the defect's at charges of +2, +1, 0, −1 and −2. The elements' energies are our DFT code's too, as the chemical potentials are. The structures, the spins, the orbitals that decide which states count, the changes in the larger supercell and the relaxation that follows a capture are VASP's. So are r²SCAN's own gap and band edges above, and the energy by which the perfect crystal traps a carrier, which therefore compares only roughly with the energies here.", "With r²SCAN, VASP also relaxed the states that are stable or nearly so in a larger supercell, of 192 atoms whose images lie 13.5 Å apart, and corrected them likewise. That changed their energies by −0.02 eV at +2, −0.02 eV at +1, −0.04 eV at 0, −0.03 eV at −1 and −0.07 eV at −2. The results include those changes, while the structures, the relaxation that follows a capture and any other state's energy are the first cell's. Counting from the valence-band top, the first cell alone gave (+2/+1) at 0.66 eV; (+1/0) at 1.28 eV; (0/−2) at 2.22 eV.", "The level (0/−2) takes more than one electron at once (negative U), and there the charge −1 lies 0.45 eV higher.", "At a charge of −2, it has 2 Ti at 2.02 to 2.09 Å, 4 O at 2.19 to 2.44 Å and 2 Hf at 2.26 Å, and one O atom has moved 0.9 Å away from it. At a charge of 0, it has 1 O at 1.48 Å. At a charge of +1, with one unpaired electron and 58% of the atoms' spin on two O, it has 1 O at 1.42 Å. At a charge of +2, it has 2 O at 1.45 to 1.48 Å.", "These energies put the crystal 16 meV per atom above its competing phases of other formulas, which is within the functional's error, so it is taken as level with them, which narrows the chemical potentials' range or fixes them. From its element at 0 K, whatever else that would form, it costs 1.10 eV less.", "At a charge of −1 the defect can capture a hole from the valence-band top, which frees 2.65 eV. The energy that the atoms then give to phonons is uncertain, since before they move the captured carrier may lie partly in a band, so it isn't given, and nor is what follows from it. Any error in HSE06's gap passes into these energies. This capture is at the level (0/−1), 2.65 eV above the valence-band top and 2.27 eV below the conduction-band bottom. That isn't among the levels above, since the state at a charge of −1 misses being stable by 0.45 eV where it comes nearest. In that state, with one unpaired electron and 81% of the atoms' spin on two O, it has 2 O at 1.95 to 2.32 Å, 2 Ti at 2.03 to 2.06 Å and 1 Hf at 2.20 Å, and one O atom has moved 0.9 Å away from it. The hole is taken from its band's edge, though by this method it first traps itself in this crystal, by 0.48 eV, which would lower the zero-phonon line by as much.", "O₂ is taken as no richer than at 1000 K and 1 bar, and all else is at 0 K. With the Fermi level less than 1.29 eV below the conduction-band bottom its energy is below zero, so it would form until it had pushed the Fermi level back.", "The level (+2/+1) lies inside r²SCAN's own valence band, and would leave the gap if it moved with that edge to HSE06's. By this method, the last hole at a charge of +2 is bound hardly more deeply, if at all, than one that traps itself in the perfect crystal, which gains 0.48 eV with its self-interaction avoided. So it may belong or pass to the host, and that charge may not be stable. Each charge's spin was chosen at a k-point that splits degenerate levels, and in PBEsol unless another came close there, so a higher one may be the true one. Only its likeliest places were calculated, so a lower one may have been missed. Only the nearest neighbours are listed, so longer bonds may be left out. In such a compound of Ti, HSE06's gap may be too wide as well as too narrow, and the levels' depths err with it. The edges' error also passes into the formation energies of charged states, and of those with a shallow or localised carrier."]}, "run_times": {"this_property": ["Our DFT code, r²SCAN single point, 7 runs: from 9 s (12 atoms, 80 k-points) to 1.7 min (97 atoms, 1 k-point, spin-polarised, charged cell) on 4 vCPUs (Intel Xeon), summing to 6.7 min.", "Our DFT code, HSE06 single point with band energies (12 atoms, 48 k-points, bands at 8 k-points): 93 s on 16 vCPUs (AMD EPYC).", "Our DFT code, r²SCAN single point with band energies (12 atoms, 160 k-points, bands at 4 k-points): 17 s on 4 vCPUs (Intel Xeon 6975P-C).", "Our DFT code, r²SCAN DFPT Γ-point phonons, permittivity and Born charges with their ground state (12 atoms, 80 k-points, further k-points of its own for the field's response): 1.7 min on 4 vCPUs (Intel Xeon Platinum 8488C).", "pydefect, finite-size charge corrections, 40 runs: 2 to 4 s each on 4 vCPUs, summing to 1.7 min.", "Its runs, timed or not, include those on the perfect crystal, and any on an element, but not those behind its hull of competing phases."]}}